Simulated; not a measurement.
{"formula": "Sr8Ca2Ag", "space_group": "Immm", "property": "electric field gradients and quadrupole couplings", "method": {"name": "r²SCAN", "program": "dft", "known_error": "In our tests on 74 crystals, none a known magnet or with a U, 83 quadrupole couplings lay typically 10% from the measured ones, but small ones can be far off, and in four salts with nearly degenerate d orbitals Fe's Mössbauer splittings were mostly 1.6 to 3 times too large."}, "notes": ["The gradients are those of the magnetic state, whose order, uneven filling of the orbitals or slight distortion can give a site a gradient or an asymmetry that the structure's symmetry forbids."], "caution": "Some of these results are doubtful; see the notes after them.", "structure": {"cell": {"a": 6.66, "b": 8.255, "c": 19.759}, "sites": [["Sr", "4g", 0, 0.2413, 0], ["Sr", "4i", 0, 0, 0.1931], ["Sr", "8l", 0, 0.2466, 0.3803], ["Ca", "4j", 0.5, 0, 0.31], ["Ag", "2b", 0, 0.5, 0.5]], "relaxed_in": "r²SCAN", "starting_structure": "a calculated one from the Alexandria database"}, "values": {"sites": null}, "ground_state": {"method": "r²SCAN", "program": "dft", "energy_above_hull_meV_per_atom": 54, "magnetic_order": "ferromagnetic", "kind_of_order_is_decided_in_this_method": false}, "notes_on_the_results": {"notes": ["The gradients are for atoms at rest. Vzz is the tensor's principal value of largest size, in 10²¹ V/m², and η its asymmetry. C_Q is the size of eQVzz/h, for ⁴³Ca, which has spin 7/2 and Q = −40.8 mb (Stone, IAEA, INDC(NDS)-0833, 2021). A site's number counts its element's sites in the structure's order. None is given as a value, since a gradient at Ca didn't settle.", "The gradient at Ca didn't settle, since its Vzz of about −0.46 changes by 0.28 on a coarser mesh of k-points.", "Vzz at other sites: Sr1 −0.84, Sr2 +0.12, Sr3 −2.39, Ag −12.8. Vzz at Sr is unsure, since it changes much with the k-points.", "At another element's site that isn't called unsure, a coarser mesh of k-points may change the gradient by up to a quarter, or by 0.04 × 10²¹ V/m² where it is small.", "The remaining notes are on the crystal's structure and ground state.", "The crystal's relaxation began in space group C2/m with 11 atoms in the primitive cell, and ended within 0.03 Å of the higher symmetry of space group Immm.", "The magnetic order is undecided, since a rougher run with opposed spins, which are slight within the atomic spheres, ended near or below parallel spins and wasn't followed up. DFT often gives a metal weak moments that the real one lacks, so this one's may not be real."]}, "run_times": {"this_property": ["r²SCAN single point with electric field gradients, 2 runs (11 atoms, spin-polarised): 3.7 min (384 k-points) and 7.5 min (200 k-points) on 16 vCPUs (AMD EPYC)."]}}